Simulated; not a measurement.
{"formula": "K3Cd2SbO6", "space_group": "C2/m", "property": "point defect", "of": {"defect": "K on Cd's site"}, "method": {"name": "r²SCAN supercell at one k-point, searched from several starting structures in PBEsol, relaxed in VASP, given its energies by single points in our DFT code, corrected for its size, and set against HSE06's band edges", "program": "VASP 6.6.1 for the supercells' structures, with our DFT code for their energies, our DFT code for the band edges and the permittivity, and pydefect 0.10.1 for the correction", "known_error": "This sort of defect wasn't checked systematically, but donors' levels deeper than 0.1 eV were 0.4 eV from measured ones on average, and anion vacancies' 0.6 eV, and localised holes were up to 0.8 eV too deep; formation energies were 0.5 eV off for Schottky and Frenkel pairs, nearly all in halides, and a like calculation of neutral oxygen vacancies was 0.8 eV off. All those tests but the oxygen vacancies' had VASP's energies for the supercells, and not our DFT code's. The cells weren't relaxed again in our DFT code, which would usually change the energies only slightly. A capture's relaxation and emission peak are more sensitive to that."}, "notes": ["Charges from +1 to −1 were calculated, in a supercell of 60 atoms whose images lie 9.8 Å apart. There, at one mean-value k-point, away from Γ, VASP relaxed nine defect structures with PBEsol, and then, with r²SCAN, the best at each charge that the defect held. A relaxation stops, often at its first step in the second functional, once it is predicted to gain under 4 meV more in the first or 8 meV in the second, and that gain is counted. One that runs out of steps may have up to 50 meV left. The size correction (after Kumagai and Oba) uses a static permittivity of 7.8 to 11.8 by axis.", "The remaining notes are on the crystal's structure and ground state.", "The gap of an oxide of Zn, Cd, In or tetravalent Sn in r²SCAN is often half the real one."], "caution": "Some of these results are doubtful; see the notes after them.", "values": {"host_band_gap_eV": 3.33, "stable_charges": [0, -1], "further_charges_may_be_stable": true, "transition_levels": [{"charges": "0/-1", "above_valence_band_eV": 0.91, "below_conduction_band_eV": 2.42, "kind": "hole localised at the defect"}], "formation_energy_with_fermi_level_at_valence_band_top_eV": {"0": 1.49, "-1": 2.4}, "formation_energy_with_fermi_level_in_mid_gap_eV": 0.73, "growth_for_these_energies": {"favours_the_defect": "most", "chemical_potentials_from_elements_at_0_K_eV": {"K": -1.37, "Cd": -1.55}, "in_equilibrium_with": ["O₂ gas at 1000 K and 1 bar", "solid K₅SbO₅ (structure by analogy)"]}, "opposite_growth": {"chemical_potentials_from_elements_at_0_K_eV": {"K": -1.39, "Cd": -0.02}, "in_equilibrium_with": ["solid CdO from the Materials Project", "solid KSbO₂ from the Materials Project"], "adds_to_formation_energy_eV": 1.55}, "unpaired_electrons": {"0": 1, "-1": 0}, "capture_of_a_carrier": {"charge_before": 0, "captures": "electron", "zero_phonon_line_eV": 2.42, "relaxation_energy_eV": 0.93, "mean_phonon_energy_meV": 49, "huang_rhys_factor": 19.0, "classical_barrier_to_nonradiative_capture_eV": 0.6, "emission_peak_if_radiative_eV": 1.49, "emission_width_at_300_K_eV": 0.58}}, "structure": {"cell": {"a": 5.797, "b": 10.029, "c": 6.353, "beta": 107.64}, "sites": [["K", "2a", 0, 0, 0], ["K", "4g", 0, 0.324, 0], ["Cd", "4h", 0, 0.1659, 0.5], ["Sb", "2d", 0, 0.5, 0.5], ["O", "4i", 0.2735, 0, 0.6895], ["O", "8j", 0.2084, 0.3542, 0.6859]], "relaxed_in": "r²SCAN", "starting_structure": "a calculated one from the Alexandria database"}, "ground_state": {"method": "r²SCAN", "program": "our DFT code", "energy_above_hull_meV_per_atom": 0, "magnetic_order": "none"}, "notes_on_the_results": {"notes": ["Aligned by the mean electrostatic potential, HSE06's valence-band top lies 0.76 eV below r²SCAN's, and its conduction-band bottom 0.24 eV above r²SCAN's, whose gap is 2.32 eV with the supercell's settings. These values leave out spin–orbit coupling, which hardly changes the ground state's gap. Unless it is said below, a deep level stays put while those edges move, so its depth changes by that edge's shift.", "The formation energies and levels are from single points in our DFT code with r²SCAN, at the same k-point, on the structures that VASP relaxed: the perfect cell's and the defect's at charges of +1 and −1, and also as the trapped hole distorts it. The elements' energies are our DFT code's too, as the chemical potentials are. The structures, the spins, the orbitals that decide which states count and the relaxation that follows a capture are VASP's. So are r²SCAN's own gap and band edges above, and the energy by which the perfect crystal traps a carrier, which therefore compares only roughly with the energies here.", "At the level (0/−1) the hole is localised on a pair of O that were 2.82 Å apart. Its energy is taken from the orbital that it empties, in the distorted cell with that orbital filled, since r²SCAN would spread it out, and moves with the valence-band top from r²SCAN to HSE06. It isn't known whether the defect can turn positive, since no starting structure put a second hole into the first one's distortion.", "At a charge of −1, it has 6 O at 2.52 to 2.55 Å, where Cd had 6 O at 2.35 Å. At a charge of 0 the defect has the localised hole. It is shared by two O, which close from 2.82 to 2.56 Å and hold 46% and 30% of its orbital.", "At a charge of 0 the defect can capture an electron from the conduction-band bottom, which frees 2.42 eV. The atoms then move, by 2.4 amu^½ Å in mass-weighted distance, and give 0.93 eV to phonons, so the emission peaks at 1.49 eV. Of that relaxation, 0.36 eV is the correction for the cell's size, mostly for the ions' polarisation beyond it. The motion and its forces are only those within the cell. By the forces that set off that motion, the phonons' mean energy is 49 meV, and so the Huang–Rhys factor is 19. That makes the band 0.50 eV wide at half its height in the cold, and 0.58 eV at 300 K. The two states' parabolas cross 0.60 eV up, which is the classical barrier to capture without light. Any error in HSE06's gap passes into these energies. Stiff modes rule the phonons' mean energy, so the Huang–Rhys factor is a lower bound. In our tests in GaN, this method's emission peaks were 0.15 to 0.9 eV too low.", "By this method a hole also traps itself in the perfect crystal, by 0.38 eV, so no more than the rest of its depth binds it to the defect.", "With the Fermi level at the valence-band top, the formation energy is 2.54 eV at a charge of +1. By these runs that charge is never stable, and in a larger cell the defect may not keep it.", "O₂ is taken as no richer than at 1000 K and 1 bar, and all else is at 0 K. With the Fermi level less than 0.93 eV below the conduction-band bottom its energy is below zero, so it would form until it had pushed the Fermi level back.", "Only the nearest neighbours are listed, so longer bonds may be left out. HSE06 often makes so wide a gap too narrow, by a few tenths of an eV or, in the widest, by over 2 eV, so levels may lie further from one edge or both than is given, and one just inside the true gap may be missed. The edges' error also passes into the formation energies of charged states, and of those with a shallow or localised carrier."]}, "run_times": {"this_property": ["Our DFT code, r²SCAN single point, 5 runs: from 14 s (60 atoms, 1 k-point) to 30 s (60 atoms, 1 k-point, charged cell) on 4 vCPUs (Intel Xeon), summing to 2.0 min.", "Our DFT code, HSE06 single point with band energies (12 atoms, 63 k-points, bands at 4 k-points): 2.4 min on 16 vCPUs (Intel Xeon).", "Our DFT code, r²SCAN single point with band energies (12 atoms, 5×5×5 k-mesh, bands at 4 k-points): 20 s on 4 vCPUs (Intel Xeon).", "Our DFT code, r²SCAN DFPT Γ-point phonons, permittivity and Born charges with their ground state (12 atoms, 100 k-points, further k-points of its own for the field's response): 39 s on 16 vCPUs (Intel Xeon).", "pydefect, finite-size charge corrections, 16 runs: 1 to 5 s each on 4 vCPUs (AMD EPYC), summing to 35 s.", "Our DFT code, r²SCAN single point with band energies (12 atoms, 5×5×5 k-mesh, bands at 15 k-points): 15 s on 4 vCPUs (Intel Xeon).", "Its runs, timed or not, include those on the perfect crystal, and any on an element, but not those behind its hull of competing phases."]}}